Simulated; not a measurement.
{"series": "RhCl2* → RhCl* + Cl* on RhAl(110)", "what_changes": "the layer that covers the face", "about": "These values are gathered from the members' own records, and the series may have further members that aren't given here. A pair of members is compared in the methods that have both. The methods disagree on it if two put it in opposite orders, each by more than any stated margin, and it's otherwise too close to tell if one is within that margin. Signs are counted likewise. A percentage is null where the mean size is within the margin. Agreement between methods doesn't show that they're right.", "quantities": [{"quantity": "the top above the reactants, in eV", "methods_and_checks": ["Plane-wave PAW DFT. rev-vdW-DF2 made the structures and vibrations, from starts that learned potentials proposed, and r²SCAN+rVV10, optB88-vdW and RPBE are single points on those structures. optB88-vdW is close kin to rev-vdW-DF2, so their agreement shows little. RPBE has no dispersion, so it binds large fragments too weakly, to the slab and to each other. A star marks what is adsorbed. Energies are electronic, with no zero-point energy unless they say so. PET-MAD ran with D3 dispersion. A covered cell keeps its whole layer, and no barrier to getting through that is counted. Against 15 barriers of small molecules on Ru, Rh, Ir and NiAl, derived from measurements (three are those of functionals that match molecular beams, one of them RPBE), the mean absolute error was 0.41 eV (46% of the mean size) in rev-vdW-DF2, 0.50 (55%) in r²SCAN+rVV10, 0.35 (39%) in optB88-vdW and 0.16 (18%) in RPBE. On average rev-vdW-DF2 put the 7 from the gas 0.56 eV (77%) too low, the 5 splittings on the surface 0.29 eV (31%) too low and the 3 recombinations 0.28 eV (22%) too high. In rev-vdW-DF2, 29 differences between them of over 0.2 eV (0.87 on average) were 58% off, and 86% had the right sign. So rev-vdW-DF2 missed our pass mark (0.2 eV and 25%, with differences under 50% off and 85% right in sign). RPBE met it. Trends between faces are barely tested. No measured case had a halogen, a precursor or a large ligand, or was on Mo or a silicide. That check is of clean faces. Among spectators only two values were checked, water's binding among O on Ru and CO's barrier to burning among O on Rh (with 0.44 of a layer, against the measured 0.5), and the mean absolute error was 0.18 eV (20% of the mean size) in rev-vdW-DF2, 0.33 (37%) in r²SCAN+rVV10, 0.18 (21%) in optB88-vdW and 0.27 (30%) in RPBE. These are too few for a pass."], "members": [{"member": "none", "rev-vdW-DF2": 0.35, "r²SCAN+rVV10": 0.36, "optB88-vdW": 0.33, "RPBE": 0.33}, {"member": "I*, 5 in the cell, or 4.9 a nm²", "note": "Its own record lists doubts.", "rev-vdW-DF2": 0.26, "r²SCAN+rVV10": 0.28, "optB88-vdW": 0.27, "RPBE": 0.27}, {"member": "CH*, 8 in the cell, or 7.9 a nm²", "note": "Its own record lists doubts. ", "r²SCAN+rVV10": 1.72, "optB88-vdW": 1.41, "RPBE": 1.36}]}]}